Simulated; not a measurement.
{"formula": "HgAsP", "space_group": "Cm", "property": "orbital make-up of the electronic states", "method": {"name": "r²SCAN+rVV10, with Löwdin's projections of the states", "program": "our DFT code", "known_error": "In our tests on 61 crystals, our DFT code and VASP agreed within 0.05 eV on a centre and 1 point on a share nine times in ten, but another choice of orbitals often changes a share by 10 to 60% of itself, and typically moves a centre by 0.1 eV, or by 0.3 for an early metal's d and 0.7 for a metal's p."}, "notes": ["Our DFT code projects the states on free atoms' orbitals, made orthogonal by Löwdin's method, and our own script averages over energy, so counts and shares are approximate.", "A shell's centre is the mean energy of the middle 80% of its filled states, over all its element's atoms, and its marks are the means around their 10% and 90% points. Its count includes its share of the bonds, so a formally empty shell has one too.", "Energies are from the Fermi level, and states are counted down to −17 eV. A shell may have gaps between its marks, so its centre is a mean and needn't be a level. Weight in a distant band can pull a mark far out, and the centre too.", "Densities of states are of both spins, and are converged to about 5%, except beside narrow peaks and in dips. Those at the Fermi level are averaged over about 0.1 eV, so beside a steep edge they take in its tail.", "The rest of the states lies in shells that aren't named, such as most elements' outer s, or in no orbital, as between the atoms. Most metals' empty p shells aren't projected on, so their neighbours' counts and shares take in part of that weight.", "These states are calculated without spin–orbit coupling, which would split Hg 5d."], "structure": {"cell": {"a": 8.132, "b": 3.441, "c": 5.045, "beta": 104.61}, "sites": [["Hg", "2a", 0, 0, 0], ["As", "2a", 0.284, 0, 0.3745], ["P", "2a", 0.7225, 0, 0.6475]], "relaxed_in": "r²SCAN+rVV10", "starting_structure": "a calculated one from the Alexandria database"}, "values": {"filled_shells": {"Hg 5d": {"electrons_per_atom": 9.9, "centre_eV": -7.55, "lower_mark_eV": -8.2, "upper_mark_eV": -6.9}, "As 4s": {"electrons_per_atom": 1.8, "centre_eV": -11.13, "lower_mark_eV": -14.2, "upper_mark_eV": -4.4}, "As 4p": {"electrons_per_atom": 3.5, "centre_eV": -3.99, "lower_mark_eV": -9.3, "upper_mark_eV": -1.3}, "P 3p": {"electrons_per_atom": 3.6, "centre_eV": -3.87, "lower_mark_eV": -9.2, "upper_mark_eV": -1.2}}, "states_at_the_fermi_level_per_eV_per_atom": 0.16, "mean_states_per_eV_per_atom_in_ranges_from_the_fermi_level": {"−1.5 to 0 eV": 0.26, "−0.3 to 0 eV": 0.14, "0 to 0.3 eV": 0.13, "0 to 1.5 eV": 0.23}, "shares_at_the_fermi_level_percent": {"P 3p": 35, "As 4p": 34, "As 4s": 3, "Hg 5d": 1, "the rest": 26}, "states_at_the_fermi_level_per_eV_per_atom_of_its_element": {"Hg 5d": 0.006, "As 4s": 0.016, "As 4p": 0.16, "P 3p": 0.17}}, "ground_state": {"method": "r²SCAN+rVV10", "program": "our DFT code", "energy_above_hull_meV_per_atom": 41, "magnetic_order": "none"}, "notes_on_the_results": {"notes": ["Within 1.5 eV of the Fermi level the density of states, per eV and atom and averaged over about 0.1 eV, is highest (0.60) at the upper end of that range. Within 1.5 eV of the Fermi level it is lowest (0.12) at +0.35 eV."]}, "run_times": {"this_property": ["Our DFT code, r²SCAN+rVV10 single point with density of states (3 atoms, 847 k-points, 6,174-point k-mesh for the density of states): 31 s on 16 vCPUs (AMD EPYC)."]}}